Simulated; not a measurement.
{"series": "Ions by the loss of Me from MMe2(OAc), in the gas", "what_changes": "the central atom, M", "about": "These values are gathered from the members' own records, and the series may have further members that aren't given here. A pair of members is compared in the methods that have both. The methods disagree on it if two put it in opposite orders, each by more than any stated margin, and it's otherwise too close to tell if one is within that margin. Signs are counted likewise. A percentage is null where the mean size is within the margin. Agreement between methods doesn't show that they're right.", "quantities": [{"quantity": "the threshold at 0 K of dissociative attachment, with the electron on what is lost, in eV", "methods_and_checks": ["A threshold is the least energy that an electron has to bring for the parts at rest, with no barrier or resonance calculated, and a negative one means that the step gives out energy. Single points in PySCF, in a triple-zeta basis with diffuse functions (quadruple zeta for CCSD(T)), on ωB97X-D3(BJ) structures, with a shared spin–orbit shift and, unless the value is vertical, zero-point energy. A member may never have been made. Each ion has the lowest form that any start reached. Other isomers weren't searched for, and may lie lower. Thresholds of attachment aren't checked against measurements."], "members": [{"member": "e⁻ + BMe2(OAc) → BMe(OAc) + CH3⁻", "ωB97M-V": 3.49, "PBE0-D3(BJ)": 3.45, "r²SCAN-D4": 3.35, "B2GP-PLYP-D3(BJ)": 3.47, "CCSD(T)": 3.45}, {"member": "e⁻ + AlMe2(OAc) → AlMe(OAc) + CH3⁻", "ωB97M-V": 3.77, "PBE0-D3(BJ)": 3.62, "r²SCAN-D4": 3.55, "B2GP-PLYP-D3(BJ)": 3.68, "CCSD(T)": 3.65}, {"member": "e⁻ + GaMe2(OAc) → GaMe(OAc) + CH3⁻", "ωB97M-V": 3.29, "PBE0-D3(BJ)": 3.31, "r²SCAN-D4": 3.2, "B2GP-PLYP-D3(BJ)": 3.34, "CCSD(T)": 3.33}, {"member": "e⁻ + InMe2(OAc) → InMe(OAc) + CH3⁻", "ωB97M-V": 2.76, "PBE0-D3(BJ)": 2.75, "r²SCAN-D4": 2.62, "B2GP-PLYP-D3(BJ)": 2.77, "CCSD(T)": 2.75}], "agreement": {"margin": 0.05, "all methods": {"on_each_member's_sign": {"agree": 4, "disagree": 0}, "on_each_pair's_order": {"agree": 6, "disagree": 0}}, "PBE0-D3(BJ) against ωB97M-V": {"on_each_member's_sign": {"agree": 4, "disagree": 0}, "on_each_pair's_order": {"agree": 6, "disagree": 0}, "mean_difference": -0.045, "mean_absolute_difference_as_percent_of_the_mean_size": 1.7, "mean_absolute_difference_in_changes_between_members_as_percent_of_their_mean_size": 16.7}, "r²SCAN-D4 against ωB97M-V": {"on_each_member's_sign": {"agree": 4, "disagree": 0}, "on_each_pair's_order": {"agree": 6, "disagree": 0}, "mean_difference": -0.147, "mean_absolute_difference_as_percent_of_the_mean_size": 4.4, "mean_absolute_difference_in_changes_between_members_as_percent_of_their_mean_size": 12.1}, "B2GP-PLYP-D3(BJ) against ωB97M-V": {"on_each_member's_sign": {"agree": 4, "disagree": 0}, "on_each_pair's_order": {"agree": 6, "disagree": 0}, "mean_difference": -0.0125, "mean_absolute_difference_as_percent_of_the_mean_size": 1.3, "mean_absolute_difference_in_changes_between_members_as_percent_of_their_mean_size": 13.9}, "CCSD(T) against ωB97M-V": {"on_each_member's_sign": {"agree": 4, "disagree": 0}, "on_each_pair's_order": {"agree": 6, "disagree": 0}, "mean_difference": -0.0325, "mean_absolute_difference_as_percent_of_the_mean_size": 1.6, "mean_absolute_difference_in_changes_between_members_as_percent_of_their_mean_size": 15.8}}}, {"quantity": "the threshold at 0 K of dissociative ionisation, in eV", "methods_and_checks": ["A threshold is the least energy that an electron has to bring for the parts at rest, with no barrier or resonance calculated, and a negative one means that the step gives out energy. Single points in PySCF, in a triple-zeta basis with diffuse functions (quadruple zeta for CCSD(T)), on ωB97X-D3(BJ) structures, with a shared spin–orbit shift and, unless the value is vertical, zero-point energy. A member may never have been made. Each ion has the lowest form that any start reached. Other isomers weren't searched for, and may lie lower. The check that follows covers only the members that are marked as within it. On 16 measured thresholds of dissociative ionisation (of halomethanes, three hydrides and three carbonyls), ωB97M-V is off by a mean of 0.25 eV (2.1%), which passes the limit of 3% that was set beforehand, as do its trends."], "members": [{"member": "e⁻ + BMe2(OAc) → BMe(OAc)⁺ + CH3 + 2 e⁻", "ωB97M-V": 9.93, "PBE0-D3(BJ)": 9.92, "r²SCAN-D4": 9.8, "B2GP-PLYP-D3(BJ)": 9.91, "CCSD(T)": 10.05}, {"member": "e⁻ + AlMe2(OAc) → AlMe(OAc)⁺ + CH3 + 2 e⁻", "ωB97M-V": 9.63, "PBE0-D3(BJ)": 9.58, "r²SCAN-D4": 9.5, "B2GP-PLYP-D3(BJ)": 9.57, "CCSD(T)": 9.7}, {"member": "e⁻ + GaMe2(OAc) → GaMe(OAc)⁺ + CH3 + 2 e⁻", "ωB97M-V": 9.66, "PBE0-D3(BJ)": 9.57, "r²SCAN-D4": 9.51, "B2GP-PLYP-D3(BJ)": 9.6, "CCSD(T)": 9.73}, {"member": "e⁻ + InMe2(OAc) → InMe(OAc)⁺ + CH3 + 2 e⁻", "ωB97M-V": 9.28, "PBE0-D3(BJ)": 9.16, "r²SCAN-D4": 9.06, "B2GP-PLYP-D3(BJ)": 9.19, "CCSD(T)": 9.3}], "agreement": {"margin": 0.05, "all methods": {"on_each_member's_sign": {"agree": 4, "disagree": 0}, "on_each_pair's_order": {"agree": 5, "disagree": 0, "too_close_to_tell": 1}}, "PBE0-D3(BJ) against ωB97M-V": {"on_each_member's_sign": {"agree": 4, "disagree": 0}, "on_each_pair's_order": {"agree": 5, "disagree": 0, "too_close_to_tell": 1}, "mean_difference": -0.0675, "mean_absolute_difference_as_percent_of_the_mean_size": 0.7, "mean_absolute_difference_in_changes_between_members_as_percent_of_their_mean_size": 18.7}, "r²SCAN-D4 against ωB97M-V": {"on_each_member's_sign": {"agree": 4, "disagree": 0}, "on_each_pair's_order": {"agree": 5, "disagree": 0, "too_close_to_tell": 1}, "mean_difference": -0.157, "mean_absolute_difference_as_percent_of_the_mean_size": 1.6, "mean_absolute_difference_in_changes_between_members_as_percent_of_their_mean_size": 14.6}, "B2GP-PLYP-D3(BJ) against ωB97M-V": {"on_each_member's_sign": {"agree": 4, "disagree": 0}, "on_each_pair's_order": {"agree": 5, "disagree": 0, "too_close_to_tell": 1}, "mean_difference": -0.0575, "mean_absolute_difference_as_percent_of_the_mean_size": 0.6, "mean_absolute_difference_in_changes_between_members_as_percent_of_their_mean_size": 10.6}, "CCSD(T) against ωB97M-V": {"on_each_member's_sign": {"agree": 4, "disagree": 0}, "on_each_pair's_order": {"agree": 5, "disagree": 0, "too_close_to_tell": 1}, "mean_difference": 0.07, "mean_absolute_difference_as_percent_of_the_mean_size": 0.7, "mean_absolute_difference_in_changes_between_members_as_percent_of_their_mean_size": 15.2}}}, {"quantity": "the threshold at 0 K of dissociative attachment, with the electron on what remains, in eV", "methods_and_checks": ["A threshold is the least energy that an electron has to bring for the parts at rest, with no barrier or resonance calculated, and a negative one means that the step gives out energy. Single points in PySCF, in a triple-zeta basis with diffuse functions (quadruple zeta for CCSD(T)), on ωB97X-D3(BJ) structures, with a shared spin–orbit shift and, unless the value is vertical, zero-point energy. A member may never have been made. Each ion has the lowest form that any start reached. Other isomers weren't searched for, and may lie lower. Thresholds of attachment aren't checked against measurements."], "members": [{"member": "e⁻ + BMe2(OAc) → BMe(OAc)⁻ + CH3", "ωB97M-V": 2.84, "PBE0-D3(BJ)": 2.92, "r²SCAN-D4": 2.71, "B2GP-PLYP-D3(BJ)": 2.79, "CCSD(T)": 2.73}, {"member": "e⁻ + AlMe2(OAc) → AlMe(OAc)⁻ + CH3", "ωB97M-V": 2.85, "PBE0-D3(BJ)": 2.77, "r²SCAN-D4": 2.71, "B2GP-PLYP-D3(BJ)": 2.82, "CCSD(T)": 2.76}, {"member": "e⁻ + GaMe2(OAc) → GaMe(OAc)⁻ + CH3", "ωB97M-V": 1.82, "PBE0-D3(BJ)": 1.83, "r²SCAN-D4": 1.71, "B2GP-PLYP-D3(BJ)": 1.84, "CCSD(T)": 1.86}, {"member": "e⁻ + InMe2(OAc) → InMe(OAc)⁻ + CH3", "ωB97M-V": 1.03, "PBE0-D3(BJ)": 0.97, "r²SCAN-D4": 0.82, "B2GP-PLYP-D3(BJ)": 0.91, "CCSD(T)": 0.97}], "agreement": {"margin": 0.05, "all methods": {"on_each_member's_sign": {"agree": 4, "disagree": 0}, "on_each_pair's_order": {"agree": 5, "disagree": 0, "too_close_to_tell": 1}}, "PBE0-D3(BJ) against ωB97M-V": {"on_each_member's_sign": {"agree": 4, "disagree": 0}, "on_each_pair's_order": {"agree": 5, "disagree": 0, "too_close_to_tell": 1}, "mean_difference": -0.0125, "mean_absolute_difference_as_percent_of_the_mean_size": 2.7, "mean_absolute_difference_in_changes_between_members_as_percent_of_their_mean_size": 8.5}, "r²SCAN-D4 against ωB97M-V": {"on_each_member's_sign": {"agree": 4, "disagree": 0}, "on_each_pair's_order": {"agree": 5, "disagree": 0, "too_close_to_tell": 1}, "mean_difference": -0.148, "mean_absolute_difference_as_percent_of_the_mean_size": 6.9, "mean_absolute_difference_in_changes_between_members_as_percent_of_their_mean_size": 4.8}, "B2GP-PLYP-D3(BJ) against ωB97M-V": {"on_each_member's_sign": {"agree": 4, "disagree": 0}, "on_each_pair's_order": {"agree": 5, "disagree": 0, "too_close_to_tell": 1}, "mean_difference": -0.045, "mean_absolute_difference_as_percent_of_the_mean_size": 2.6, "mean_absolute_difference_in_changes_between_members_as_percent_of_their_mean_size": 6.8}, "CCSD(T) against ωB97M-V": {"on_each_member's_sign": {"agree": 4, "disagree": 0}, "on_each_pair's_order": {"agree": 5, "disagree": 0, "too_close_to_tell": 1}, "mean_difference": -0.055, "mean_absolute_difference_as_percent_of_the_mean_size": 3.5, "mean_absolute_difference_in_changes_between_members_as_percent_of_their_mean_size": 7.4}}}]}